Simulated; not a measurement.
{"formula": "NpVF6", "space_group": "Fm-3m", "property": "band gap", "method": {"name": "HSE06, without phonons or spin–orbit coupling", "program": "dft", "known_error": "We have no test on such magnets, and in our tests on four magnetic dioxides of actinides HSE06 missed the measured gap by 0.3 eV on average."}, "notes": ["The least direct gap is taken within one spin.", "HSE06 can hold up moments and open a false gap in a compound that is really a metal, as many with one d electron or a mixed valence are.", "Spin–orbit coupling, which is left out, splits a partly filled f shell, and may change this gap markedly.", "The remaining notes are on the crystal's structure and ground state.", "A partly filled 5f shell has several states in r²SCAN, and a calculation can end in one that is up to 0.1 eV per atom above the lowest, with another gap and another ranking of the magnetic orders.", "The ground state's moments on neptunium are the spins alone, without the orbital moments that spin–orbit coupling brings. The real moments on neptunium, and their order, may be quite different, or they may vanish.", "r²SCAN puts the filled 5f levels of neptunium too high and the empty ones too low, so the real gap may be much wider than r²SCAN's, as it was by 1.5 to 2 eV in our tests of three dioxides.", "r²SCAN+U can choose the wrong magnetic order, or give one to a crystal that really has none."], "caution": "Some of these results are doubtful; see the notes after them.", "values": {"band_gap_eV": 1.03, "gap_type": "indirect", "valence_top_at": "X", "conduction_bottom_at": "Γ", "least_direct_gap_eV": 1.06, "least_direct_gap_at": "X", "band_gap_with_spin_orbit_eV": null, "sizes_of_the_largest_moments_within_atomic_spheres_μB": {"Np": 2.64, "V": 2.23}}, "structure": {"cell": {"a": 8.472}, "sites": [["Np", "4a", 0, 0, 0], ["V", "4b", 0.5, 0.5, 0.5], ["F", "24e", 0.2583, 0, 0]], "relaxed_in": "r²SCAN+U (U = 1 eV on V)", "starting_structure": "a calculated one from the Alexandria database"}, "ground_state": {"method": "r²SCAN+U", "program": "dft", "energy_above_hull_meV_per_atom": 108, "band_gap_eV": 0.39, "band_gap_with_spin_orbit_eV": 0.31, "magnetic_order": "ferromagnetic"}, "notes_on_the_results": {"notes": ["Both edges belong to the majority spin.", "HSE06's state is the lower of two that were found with the d or f orbitals filled differently, by 118 meV per atom.", "HSE06 with spin–orbit coupling isn't set up here for magnets. The change that the coupling makes in r²SCAN+U would leave a gap of 0.96 eV, but what it does to this partly filled shell there needn't hold in HSE06."]}, "run_times": {"this_property": ["HSE06 single point with band energies, 2 runs (8 atoms, 4×4×4 k-mesh, bands at 1 k-point, spin-polarised): 36 to 41 s each on 16 vCPUs (Intel Xeon).", "PBEsol+U single point, 4 runs (8 atoms, 16 k-points, spin-polarised): 4 to 9 s each on 4 vCPUs (Intel Xeon), summing to 26 s.", "PBEsol+U search for the lowest filling of the orbitals (8 atoms, 16 k-points, spin-polarised, light settings): 51 s on 4 vCPUs (Intel Xeon).", "Together these used 26 vCPU-minutes."]}}